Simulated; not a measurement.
{"formula": "ZrSnGe2O7", "space_group": "C2", "property": "Bader charges", "method": {"name": "r²SCAN, with Bader's analysis of the density", "program": "our DFT code", "known_error": "In our tests on over 100 crystals, our DFT code's and VASP's mean charges of an element differed by 0.01 e in the median, and by about 0.3 e at most, in perchlorates, where our DFT code's match a calculation with all the electrons."}, "notes": ["A Bader charge is not an oxidation state: in a salt it's usually smaller, and in an alloy it also counts how the atoms share the space.", "Our own script averages the atoms' charges, and gives any maximum of the density on a bond between two like atoms of a non-metal or metalloid to those atoms.", "The values leave out spin–orbit coupling.", "The remaining notes are on the crystal's structure and ground state.", "The gap in r²SCAN is typically 20 to 30% too narrow, by our tests."], "structure": {"cell": {"a": 7.2, "b": 8.723, "c": 4.869, "beta": 100.3}, "sites": [["Zr", "2a", 0, 0, 0], ["Sn", "2a", 0, 0.4004, 0], ["Ge", "4c", 0.2196, 0.6837, 0.432], ["O", "2b", 0, 0.6179, 0.5], ["O", "4c", 0.1255, 0.1995, 0.2478], ["O", "4c", 0.1892, 0.849, 0.2248], ["O", "4c", 0.1984, 0.0336, 0.7517]], "relaxed_in": "r²SCAN", "starting_structure": "a calculated one from the Open Quantum Materials Database"}, "values": {"mean_charges_e": {"Zr": 2.72, "Sn": 1.53, "Ge": 2.51, "O": -1.32}, "mean_basin_volumes_Å3": {"Zr": 10.5, "Sn": 19.6, "Ge": 7.7, "O": 15.0}}, "ground_state": {"method": "r²SCAN", "program": "our DFT code", "energy_above_hull_meV_per_atom": 94, "magnetic_order": "none"}, "run_times": {"this_property": ["Our DFT code, r²SCAN single point with Bader charges (11 atoms, 288 k-points): 27 s on 4 vCPUs (AMD EPYC)."]}}